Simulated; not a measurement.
{"formula": "Ba2SrPuO6", "space_group": "P2_1/c", "property": "band gap", "method": {"name": "HSE06, without phonons or spin–orbit coupling", "program": "dft", "known_error": "We have no test on such magnets, and in our tests on four magnetic dioxides of actinides HSE06 missed the measured gap by 0.3 eV on average."}, "notes": ["Whether the gap is direct is judged in the zone of the magnetic cell, which is twice as large as the crystal's primitive cell and folds its bands.", "Spin–orbit coupling, which is left out, splits a partly filled f shell, and may change this gap markedly.", "The remaining notes are on the crystal's structure and ground state.", "A partly filled 5f shell has several states in r²SCAN, and a calculation can end in one that is up to 0.1 eV per atom above the lowest, with another gap and another ranking of the magnetic orders.", "r²SCAN puts the filled 5f levels of plutonium too high and the empty ones too low, so the real gap may be much wider than r²SCAN's, as it was by 1.5 to 2 eV in our tests of three dioxides.", "r²SCAN can choose the wrong magnetic order, or give one to a crystal that really has none."], "caution": "The crystal's structure or ground state is in some doubt; see the notes after the results.", "values": {"band_gap_eV": 2.82, "gap_type": "indirect, but nearly direct", "least_direct_gap_eV": 2.83, "band_gap_with_spin_orbit_eV": null}, "structure": {"cell": {"a": 6.227, "b": 6.258, "c": 10.734, "beta": 124.92}, "sites": [["Ba", "4e", 0.2558, 0.0329, 0.7497], ["Sr", "2a", 0, 0, 0], ["Pu", "2d", 0.5, 0, 0.5], ["O", "4e", 0.1885, 0.0285, 0.273], ["O", "4e", 0.2745, 0.6892, 0.0389], ["O", "4e", 0.3598, 0.2345, 0.0491]], "relaxed_in": "r²SCAN", "starting_structure": "a calculated one from the Alexandria database"}, "ground_state": {"method": "r²SCAN", "program": "dft", "energy_above_hull_meV_per_atom": 0, "band_gap_eV": 0.91, "band_gap_with_spin_orbit_eV": 0.81, "magnetic_order": "antiferromagnetic", "kind_of_order_is_decided_in_this_method": false}, "notes_on_the_results": {"notes": ["HSE06 with spin–orbit coupling isn't set up here for magnets. The change that the coupling makes in r²SCAN would leave a gap of 2.71 eV, but what it does to this partly filled shell there needn't hold in HSE06.", "The remaining notes are on the crystal's structure and ground state.", "The ground state's moments on plutonium are the spins alone, without the orbital moments that spin–orbit coupling brings. The real moments on plutonium, and their order, may be quite different, or they may vanish.", "The magnetic order is undecided, since the lowest states are too close to rank with confidence.", "The gap depends on the order: in r²SCAN and on the same k-points, another state, with a net moment of 2.0 μB per formula unit, has a gap that is 0.07 eV narrower.", "The ground state's band edges weren't searched for again with spin–orbit coupling, so its gap with that may be too wide."]}, "run_times": {"this_property": ["HSE06 single point with band energies, 2 runs (40 atoms, 12 k-points, bands at 7 k-points, spin-polarised): 18 to 30 min each on 32 vCPUs (Intel Xeon).", "PBEsol+U single point, 2 runs (40 atoms, 9 k-points, spin-polarised): 55 to 71 s each on 4 vCPUs (Intel Xeon).", "PBEsol+U search for the lowest filling of the orbitals (40 atoms, 9 k-points, spin-polarised, light settings): 10 min on 4 vCPUs (Intel Xeon).", "Together these used 26 vCPU-hours."]}}